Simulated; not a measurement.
{"formula": "AlAs", "space_group": "P6_3mc", "property": "point defect", "of": {"defect": "Mg on Al's site"}, "method": {"name": "r²SCAN supercell at one k-point, searched from several starting structures in PBEsol, corrected for its size, and set against HSE06's band edges", "program": "VASP 6.6.1, with our DFT code for the band edges and the permittivity, and pydefect 0.10.1 for the correction", "known_error": "Twenty-four acceptors' levels were 0.26 eV from measured ones on average, and mostly too deep; formation energies were 0.5 eV off for Schottky and Frenkel pairs, nearly all in halides, and a like calculation of neutral oxygen vacancies was 0.8 eV off."}, "notes": ["Charges from +1 to −1 were calculated, in a supercell of 48 atoms whose images lie 10.4 Å apart. There, at one mean-value k-point, away from Γ, VASP relaxed eight defect structures with PBEsol, and then, with r²SCAN, the best at each charge that the defect held. A relaxation stops, often at its first step in the second functional, once it is predicted to gain under 4 meV more in the first or 8 meV in the second, and that gain is counted. One that runs out of steps may have up to 50 meV left. The size correction (after Kumagai and Oba) uses a static permittivity of 10.0 to 10.7 by axis.", "Only the nearest neighbours are listed, so longer bonds may be left out.", "The remaining notes are on the crystal's structure and ground state.", "The gap in r²SCAN is typically 20 to 30% too narrow, by our tests."], "structure": {"cell": {"a": 4.007, "c": 6.586}, "sites": [["Al", "2b", "1/3", "2/3", 0], ["As", "2b", "1/3", "2/3", 0.3744]], "relaxed_in": "r²SCAN", "starting_structure": "a calculated one from the Alexandria database"}, "values": {"host_band_gap_eV": 2.39, "stable_charges": [0, -1], "transition_levels": [{"charges": "0/-1", "above_valence_band_eV": 0.09, "below_conduction_band_eV": 2.3, "kind": "shallow acceptor"}], "formation_energy_with_fermi_level_at_valence_band_top_eV": {"0": 1.25, "-1": 1.34}, "formation_energy_with_fermi_level_in_mid_gap_eV": 0.15, "growth_for_these_energies": {"favours_the_defect": "most", "chemical_potentials_from_elements_at_0_K_eV": {"Mg": -1.28, "Al": -1.18}, "in_equilibrium_with": ["solid Mg₃As₂ from the Materials Project", "solid MgAs₄ from the Materials Project"]}}, "ground_state": {"method": "r²SCAN", "program": "our DFT code", "energy_above_hull_meV_per_atom": 6, "magnetic_order": "none"}, "notes_on_the_results": {"notes": ["Aligned by the mean electrostatic potential, HSE06's valence-band top lies 0.22 eV below r²SCAN's, and its conduction-band bottom 0.05 eV above r²SCAN's, whose gap is 2.12 eV with the supercell's settings. Unless it is said below, a deep level stays put while those edges move, so its depth changes by that edge's shift.", "The level (0/−1) is shallow: no deeper state of its hole was found by a search that began in PBEsol, and a hydrogen-like model with a calculated band mass of 0.72 free-electron masses binds it by roughly 0.094 eV.", "At a charge of −1, it has 4 As at 2.55 Å, where Al had 4 As at 2.46 Å.", "With the Fermi level less than 1.05 eV below the conduction-band bottom its energy is below zero, so it would form until it had pushed the Fermi level back.", "The remaining notes are on the crystal's structure and ground state.", "The crystal lies 6 meV per atom above another structure of this formula, a measured one (COD 1540257) in space group F-43m."]}, "run_times": {"this_property": ["Our DFT code, r²SCAN single point (4 atoms, 144 k-points): 5 s on 4 vCPUs (Intel Xeon).", "Our DFT code, HSE06 single point with band energies (4 atoms, 144 k-points, bands at 1 k-point): 11 s on 16 vCPUs (Intel Xeon).", "Our DFT code, r²SCAN single point with band energies (4 atoms, 245 k-points, bands at 4 k-points): 6 s on 4 vCPUs (Intel Xeon).", "Our DFT code, r²SCAN DFPT Γ-point phonons, permittivity and Born charges with their ground state (4 atoms, 196 k-points, 600-point k-mesh for the density and further k-points of its own for the field's response): 38 s on 4 vCPUs (AMD EPYC).", "pydefect, finite-size charge corrections, 7 runs: 2 to 4 s each on 4 vCPUs, summing to 20 s.", "Its runs, timed or not, include those on the perfect crystal, and any on an element, but not those behind its hull of competing phases."]}}